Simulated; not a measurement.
{"formula": "CoMnCr4S8", "space_group": "F-43m", "property": "refractive index and optical absorption", "method": {"name": "r²SCAN by independent particles, moved to HSE06's gap, without excitons, local fields, phonons or spin–orbit coupling", "program": "dft", "known_error": "We have no test on magnets, and in our tests on 54 other crystals with direct gaps over 1.2 eV, it missed the refractive index measured below the gap by 3% on average."}, "notes": ["HSE06 can open a false gap in a magnetic chalcogenide, pnictide or intermetallic compound of V, Cr, Fe, Co or Ni that is really a metal, or make a real gap far too wide: in one of our tests three times the measured one.", "The onsets share the error of HSE06's gap. In our tests on 44 magnetic insulators of 3d metals, HSE06 missed the measured gap, mostly an edge of absorption, by 0.7 eV on average, and was usually too wide.", "The remaining notes are on the crystal's structure and ground state.", "r²SCAN's large moments can open a gap in a chalcogenide or pnictide of Fe, Co or Ni that is really a metal, as FeSe is, though a real gap may also be over twice as wide.", "r²SCAN can choose the wrong magnetic order, or give one to a crystal that really has none."], "caution": "Some of these results are doubtful; see the notes after them.", "structure": {"cell": {"a": 10.012}, "sites": [["Co", "4a", 0, 0, 0], ["Mn", "4c", 0.25, 0.25, 0.25], ["Cr", "16e", 0.6258, 0.6258, 0.6258], ["S", "16e", 0.3859, 0.3859, 0.3859], ["S", "16e", 0.8671, 0.8671, 0.8671]], "relaxed_in": "r²SCAN", "starting_structure": "a calculated one from the Materials Project"}, "values": {"refractive_index_at_long_wavelengths": 2.87, "electronic_permittivity": 8.22, "refractive_index_at_589_nm": 3.44, "abbe_number": null, "onset_of_direct_absorption_at_1_per_μm_eV": 2.31, "onset_above_band_gap_eV": 0.34, "onset_of_direct_absorption_at_10_per_μm_eV": 2.4, "direct_absorption_at_589_nm_per_μm": 0, "efficiency_of_an_ideal_solar_cell_0.5_μm_thick_by_direct_absorption_percent": 13.3}, "ground_state": {"method": "r²SCAN", "program": "dft", "energy_above_hull_meV_per_atom": 1, "magnetic_order": "ferrimagnetic"}, "notes_on_the_results": {"notes": ["Every transition is moved up by 1.28 eV, which makes the least direct gap 2.31 eV, as in HSE06. The band gap in HSE06 is 1.97 eV, and without phonons nothing is absorbed between the two.", "The transition across r²SCAN's least direct gap, at W, is weak: its Kane energy 2|p|²/m is 0.08 eV, as a mean over polarisations. The first transition at that point whose mean Kane energy is 1 eV or more lies 2.72 eV higher. But absorption is strong just above that gap, so the transition across the least direct gap doesn't describe the edge.", "Up to 9 eV, the mean ε₂, smoothed, has peaks of 12 at 2.6 eV, 9.7 at 4.6 eV and 9.0 at 5.6 eV.", "The index rises by 0.8007 from 656 to 486 nm, for an Abbe number of 3.1, which doesn't count, since the crystal absorbs at or near those wavelengths.", "Sunlight (AM1.5G) offers 15.2 mA/cm² above the band gap of 1.97 eV, of which a film 500 nm thick on a mirror, with no reflection at its front, absorbs 8.7 by direct transitions. With only the radiative loss of a perfect absorber with that gap, a film's efficiency would be 13.3%. With so indirect a gap a real film also absorbs with a phonon's help, as silicon does, and could be far more efficient. That is as uncertain as the absorption near the edge.", "The shift exceeds the gap that it corrects, so the strength of the absorption near the edge is uncertain. Where that absorption is strong, the index is uncertain too, even at long wavelengths. In a magnet one shift for all transitions is crude, and those within an ion's own shell, which colour many such crystals, are missing."]}, "run_times": {"this_property": ["HSE06 single point with band energies (14 atoms, 3×3×3 k-mesh, bands at 3 k-points, spin-polarised): 47 s on 16 vCPUs (AMD EPYC).", "r²SCAN single point with independent-particle optics, 2 runs (14 atoms, 6×6×6 k-mesh, spin-polarised): 92 s (1 k-point for the optics, 50 empty bands) and 10 min (81 empty bands) on 4 vCPUs (AMD EPYC).", "Together these used 59 vCPU-minutes."]}}